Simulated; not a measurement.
{"film": "Mo", "face": "Mo(110)", "precursor": "MoHCp(CO)3", "co_reactants": ["chd"], "abbreviations": {"chd": "1,3-cyclohexadiene, C6H8", "CpH": "cyclopentadiene, C5H6", "Cp": "cyclopentadienyl, C5H5", "C6H6": "benzene, C6H6"}, "about": "A calculated cycle of thermal atomic layer deposition (ALD), in growth on one face of the film itself, so it says nothing of nucleation on another material. Its values are calculated, and use a measurement only where they say so. The precursor and the process may never have been tried, and volatility wasn't calculated. * marks an adsorbed species, (g) a gas and (s) a solid. Formulas show which atoms are joined, and no multiple bonds.", "caveat": "In rev-vdW-DF2's tests of this slab with Cl, CO and an adatom, a finer k-mesh than the energies' moved an energy of adsorption by up to 0.03 eV (1.5%), a wider cell (where the site was the same) by 0.02 eV (0.8%), and more held layers by 0.02 eV (0.9%), where the percentages are of those energies' mean size. ", "series": ["Thermal ALD on Mo(110) with chd, in which the metal's precursor changes", "Thermal ALD on Mo(110) from MoHCp(CO)3, in which the co-reactant changes", "Thermal ALD from MoHCp(CO)3 and chd, in which the film or its face changes"], "conditions": "MoHCp(CO)3 at 10 Pa for 2 s, then chd at 100 Pa for 10 s, each followed by 5 s in vacuum.", "method": {"slab": "The slab was cut from the crystal at rev-vdW-DF2's lattice (a = 3.149 Å), and is 6.7 Å thick, with its lowest 50% of atoms held.", "dft": "Plane-wave PAW DFT in our DFT code. Each adsorbed fragment and each step was calculated alone on a slab about 11 to 14 Å wide. Learned potentials proposed poses and paths, and rev-vdW-DF2 gave the structures and the adsorbates' harmonic vibrations. r²SCAN+rVV10, optB88-vdW and RPBE are single points on those. optB88-vdW is close kin to rev-vdW-DF2, so their agreement shows little. RPBE has no dispersion, and can leave a molecule unbound on those structures, which acts as a false barrier to its landing, so its kinetics means little for bulky precursors.", "network": "The steps were listed by rule: the loss of each ligand, the scissions of small fragments, chosen transfers of H and of ligands, and the ways to volatile products. A step outside that list may be faster. A metal complex or silane that any of our cycles doses is taken only in the pose in which it lands, even where a step makes it on the face. Some have a form that is lower by 0.2 to about 2 eV, so such a step can be far too slow. A larger ligand breaks down only by the one or two routes that a rough search with the learned potential PET-MAD found easiest, and takes H in one order. That choice matters: for one Ru precursor, adding other cycles' carbon fragments cut the growth 7 to 600 times, and the precursor's own deposition thousands of times.", "rates": "Harmonic transition-state theory, on the adsorbates' own modes less a saddle's lowest, with those under 50 cm⁻¹ raised to that, and ideal gases with their full entropy. There's no tunnelling, and equivalent paths count once. Diffusion and a molecule's landing in its adsorbed state are assumed to have no barrier. An atom joins or leaves a solid, with no barrier, as a bare adatom. On a flat face a lone one usually lies well above the solid, so the last ligand may leave more easily at a real step or island. A metal atom can also do so with one of the face's O, as at a kink, and in a further run with one halogen. Either can give etching, which may or may not be real. Where DFT's layers of a compound film's own elements, or of Al or Zn, gather into islands, atoms also pass straight between those and the solids, which can speed etching as well as growth, though a step's values are a lone adatom's. Other atoms first have to leave theirs.", "simulation": "Our own mean-field rate equations, with 15 sites a nm² and nothing fitted to measurements, ran from the clean face for up to 100 cycles. Residues can go on building up for thousands, so even a growth that isn't marked as still changing may later fall, or stop. By-products never return, one with a metal, Si or B but no C or H leaves no faster than its vapour pressure in that functional allows (where it isn't also a reactant, and the calculated solids and 100 Pa of O2 can make it up; RPBE's is often many powers of ten above the others', and can give false etching), and the face keeps its structure. In a cycle, residues stay on top and block the face, and a solid that their chemical potentials favour is only noted. The precursor was also run by itself, on the steps that all its cycles on this face share, and once more with its metal's carbides, nitrides, oxides and phosphides free to grow and one atomic layer of the film within reach. Any carbon of its own can also become graphite, with no barrier, in a third such run, and in no other. In those three its own O, and its N except on a nitride, are crowded as its other fragments are. No other solid has a surface of its own, so the model can miss the growth of an oxide that ends a real window. The cycles ended sooner only where they repeated exactly, or were very slow to integrate. Any others are marked as still changing if their deposit varied by over 5% plus 0.005 atoms a nm² in the last 30, unless they swing. A swing's mean can depend on the time steps. Bare foreign adatoms that are under 1e-20 a site name no solid, unless the face also holds islands of them, or bare carbon chains.", "crowding": "A fragment's binding weakens as in DFT's layers of it, or of one with the same two or more atoms other than H, and steeply beyond the densest, which a small cell can make too sharp for a large ligand. Any other, and NH3, is raised by the layer's spreading pressure times its van der Waals footprint, and if it's volatile by at most its binding. Any attraction in DFT's layers is left out, unless single atoms gather into islands. A gas with a calculated vapour pressure counts as volatile above 1e-4 Pa, a sharp switch that can itself start or stop the growth. Only this cycle's own layers lend their curves, so another cycle on this face may crowd the same fragment differently. A molecule that may lie on top of the layer takes almost no room, so one that evaporates slowly can pile up past a layer. A metal complex's saddle is raised as its reactants are, and any other by the mean of its two sides. There are no hydrogen bonds between unlike species, so NH3 and H2O are hindered too much. In 5678 of our rev-vdW-DF2 calculations of a fragment or a saddle in a layer of another, made after this rule was chosen, the mean rise was 0.52 eV, and 0.80 eV by this rule, whose mean error was 0.50 eV (77% of the rises' mean size). 40% of those layers were of O, CO, Cl or F, and 75% on pure metals. A full layer can jam, since a step's products need their whole size in it, which can give a false lack of growth. Growth can be very sensitive to those sizes: making one residue 7% smaller cut one cycle's a hundredfold, and giving fragments that differ only in H their own sizes, in place of one, moved some onsets by over 200 K, in several functionals alike. The model also assumes that H crowds only H, that bare metal atoms crowd only each other, that a co-reactant's own O, N, halogen, Si, B, Al or Zn species crowd only each other (but for O beside a halide or oxide precursor), and that all the rest crowd each other. In DFT's layers those groups do crowd each other. The assumption stands in for a real layer's defects and for reactions on top of it, so the groups' amounts can add up to more than a real face holds. One further run has a single group. Where a layer was calculated in two cells, and its lone fragment binds more strongly in the wider one than in the narrower, that gain is left out, as is any smaller repulsion."}, "checks_against_measurements": ["This model missed our pass mark against published processes (70% of each outcome right, and temperatures within 50 K, better than guessing their median and 75% in order). So did an earlier version, whose cases guided its changes. It ran at its own doses, on flat faces, and is fitted to no case, but wasn't built blind to any. Growth counted, self-limited or not, at any temperature that the paper tried, unless one foreign solid stayed favoured. The figures are rev-vdW-DF2's. Its new cases are too few for a pass. Of 6 processes that grew the metal, it grew it in 3, but all of those are just old cases with one more dose. In 6 that grew an oxide or a nitride, it grew no metal, but nothing else either. For 7 precursors, its temperatures of decomposition were a mean 219 K from the published ones (42% of the absolute temperature; +162 K with its sign), or 120 K (23%; +40 K) if their carbon can become graphite, against 85 K for guessing their median. Many of the published ones are only upper bounds, and one is disputed. On the old cases, which are no test of the changes, it grew the metal in 19 of the 24 that did (RPBE in 4, and rev-vdW-DF2 in 2 if every adsorbate crowds every other), and wrongly in 3 of the 11 that didn't. It was off by 78 K (16%; +58 K) in 18 lowest reported temperatures of growth, against 47 K for guessing, and by 267 K (50%; +255 K) in 8 of decomposition, or 126 K (24%; +37 K) with graphite, against 86 K. Temperatures outside 50 to 650 °C count as those ends, and without graphite 9 of the 15 precursors didn't decompose below 650 °C. Most of the processes that grew the metal burn the ligands of Ru, Rh or Ir, and none confirms the model's growth from a chloride, or of a silicide or an aluminide.", "Against the tabulated enthalpies of 26 whole reactions of 12 precursors (halides, carbonyls and RuO₄), for each molecule of precursor, the mean absolute error was 1.57 eV (47% of the mean size) in rev-vdW-DF2, 1.59 (47%) in r²SCAN+rVV10, 1.94 (57%) in optB88-vdW and 1.76 (52%) in RPBE. Every one was too far uphill in every method, so the methods' spread doesn't show this error. VASP repeated three of them in all but RPBE, and was a further 0.05 to 0.36 eV uphill (2% to 13% of the error). In rev-vdW-DF2, 93 differences between them of over 0.3 eV (5.1 on average) were 15% off, and 95% had the right sign. So rev-vdW-DF2 missed our pass mark (0.5 eV and 15%). For 3 that burn two precursors' ligands, the mean absolute error was 5.53 eV (8.9% of the mean size) in rev-vdW-DF2, 4.46 (7.1%) in r²SCAN+rVV10, 5.67 (9.1%) in optB88-vdW and 4.88 (7.8%) in RPBE. So rev-vdW-DF2 missed our pass mark (the same).", "Against 15 barriers of small molecules on Ru, Rh, Ir and NiAl, derived from measurements (three are those of functionals that match molecular beams, one of them RPBE), the mean absolute error was 0.41 eV (46% of the mean size) in rev-vdW-DF2, 0.50 (55%) in r²SCAN+rVV10, 0.35 (39%) in optB88-vdW and 0.16 (18%) in RPBE. On average rev-vdW-DF2 put the 7 from the gas 0.56 eV (77%) too low, the 5 splittings on the surface 0.29 eV (31%) too low and the 3 recombinations 0.28 eV (22%) too high. In rev-vdW-DF2, 29 differences between them of over 0.2 eV (0.87 on average) were 58% off, and 86% had the right sign. So rev-vdW-DF2 missed our pass mark (0.2 eV and 25%, with differences under 50% off and 85% right in sign). RPBE met it. Trends between faces are barely tested. No measured case had a halogen, a precursor or a large ligand, or was on Mo or a silicide.", "Against 9 binding energies of H, O and small molecules on Ru, Rh and Ir, derived from measurements, the mean absolute error was 0.33 eV (29% of the mean size) in rev-vdW-DF2, 0.49 (43%) in r²SCAN+rVV10, 0.33 (29%) in optB88-vdW and 0.29 (25%) in RPBE. In rev-vdW-DF2, all of them were too strong. RPBE's error is mostly that of NH₃ and two alkanes, which it binds too weakly or not at all. In rev-vdW-DF2, 7 differences between them of over 0.2 eV (0.61 on average) were 25% off, and 100% had the right sign. So rev-vdW-DF2 missed our pass mark (0.2 eV and 25%, with differences under 50% off and 85% right in sign). Trends between faces are barely tested. No measured case had a halogen, a precursor or a large ligand, or was on Mo or a compound."], "this_network": {"fragments": 100, "steps": {"with a saddle": 135, "with no saddle on their lowest proposed path": 1, "with an estimated top": 6, "dropped, since a fragment of theirs falls apart by itself": 1}, "layers": 12}, "how_steps_are_given": "Each functional's list is the reaction energy and the barrier (electronic, in eV), and log10 of the rate constant per second at 200, 300 and 400 °C. All are for the bare face, and count from reactants that lie apart, so crowding changes them. A rate is the constant times each reactant's coverage, and a landing's is for one site at its dose's pressure. The bonds and the prefactor are rev-vdW-DF2's, and the prefactor goes with the electronic barrier at 300 °C. The lists of fastest steps rank only scissions, chosen transfers and desorption, and not additions or most other reverse steps, which may be faster.", "cycle": {"simulation": "rev-vdW-DF2's at 400 °C", "outcome": "no growth of Mo, with solid C favoured", "route": "A closed route for one unit of film, which doesn't run at any useful rate. It's pieced together from the commonest steps in any of that simulation's cycles, with a preference for taking up a co-reactant and for ordinary by-products.", "net": {"reaction": "MoHCp(CO)3(g) + 3/4 chd(g) → Mo(s) + 3/4 C6H6(g) + CpH(g) + 3/8 CH2CHCCH(g) + 3/2 CO2(g)", "electronic energy, and free energy at 200, 300 and 400 °C with each gas at 1 bar, in eV": {"rev-vdW-DF2": [0.04, -1.1, -1.34, -1.57], "r²SCAN+rVV10": [0.11, -1.03, -1.27, -1.51], "optB88-vdW": [0.11, -1.03, -1.27, -1.51], "RPBE": [-0.18, -1.33, -1.57, -1.8]}, "agreement": "The functionals agree on the sign at 300 °C, where they differ by up to 0.30 eV, or 22% of its mean size.", "by_other_methods": {"about": "Enthalpy at 298 K, partly from measurement. The gases and the solid's free atoms are in each method, in Gaussians, with rev-vdW-DF2's vibrations. The atoms condense by their elements' measured enthalpies of sublimation (CRC Handbook, 2000), and a compound forms from its elements in rev-vdW-DF2. It has no spin–orbit coupling, whose lowering of a heavy atom would put deposition further downhill. No rate or simulation uses it. Against the tabulated enthalpies of 12 reductions of gaseous halides and oxides by H₂, the mean absolute error was 0.46 eV (20% of the mean size) in ωB97M-V, 0.55 (23%) in ωB97M(2) and 0.35 (15%) in CCSD(T). So ωB97M-V missed our pass mark (0.5 eV and 15%). On the 26 reactions by which the slabs' methods were checked, the mean absolute error was 0.72 eV (21% of the mean size) in ωB97M-V, 0.85 (25%) in ωB97M(2) and 0.32 (9.4%) in CCSD(T). On the 3 that burn ligands, the mean absolute error was 1.68 eV (2.7% of the mean size) in ωB97M-V, 1.68 (2.7%) in ωB97M(2) and 0.32 (2.1%) in CCSD(T) (on the 1 that gave a value). No scored case had Rh or Ir.", "enthalpy_at_25_°C_eV": {"CCSD(T)": -0.26, "ωB97M-V": -0.72, "ωB97M(2)": 0.01}}}, "doses": [{"dose": "MoHCp(CO)3", "sum": "MoHCp(CO)3(g) + 3/2 CCHCC* → Mo(s) + CpH(g) + 3/8 CH2CHCCH(g) + 3/2 CO2(g) + 3 C2*", "steps": [{"step": "MoHCp(CO)3(g) → MoHCp(CO)3*", "rev-vdW-DF2": [-5.47, 0.0, 3.7, 3.7, 3.6], "r²SCAN+rVV10": [-5.98, 0.0, 3.7, 3.7, 3.6], "optB88-vdW": [-5.23, 0.0, 3.7, 3.7, 3.6], "RPBE": [-2.89, 0.0, 3.7, 3.7, 3.6]}, {"step": "MoHCp(CO)3* → MoCp(CO)3* + H*, with no saddle by assumption", "note": "Many starts of MoHCp(CO)3* fell apart as they relaxed on the learned potential PET-MAD, so the simulation lets it split and rejoin with no saddle, beside any path that has one. DFT didn't test that.", "reaction_energy_eV": {"rev-vdW-DF2": -1.09, "r²SCAN+rVV10": -1.2, "optB88-vdW": -1.07, "RPBE": -1.14}}, {"step": "MoCp(CO)3* → MoCp(CO)2* + CO*", "rev-vdW-DF2": [0.14, 0.48, 8.3, 9.2, 9.8], "r²SCAN+rVV10": [0.05, 0.49, 8.3, 9.2, 9.8], "optB88-vdW": [0.1, 0.46, 8.5, 9.4, 10.0], "RPBE": [0.01, 0.44, 8.8, 9.6, 10.2], "bonds_at_the_saddle": "Mo–C 2.69 Å", "log10_prefactor": 13.4}, {"step": "CCHCC* → CHC* + C2*", "times": "3/2", "rev-vdW-DF2": [-1.02, 0.3, 10.0, 10.5, 10.9], "r²SCAN+rVV10": [-1.19, 0.23, 10.7, 11.1, 11.3], "optB88-vdW": [-1.03, 0.34, 9.6, 10.2, 10.6], "RPBE": [-1.01, 0.37, 9.2, 9.9, 10.3], "bonds_at_the_saddle": "C–C 1.83 Å", "log10_prefactor": 13.1}, {"step": "CHC* → C2* + H*", "times": "3/4", "rev-vdW-DF2": [-0.15, 1.0, 3.8, 5.5, 6.6], "r²SCAN+rVV10": [-0.21, 1.02, 3.6, 5.3, 6.5], "optB88-vdW": [-0.14, 1.05, 3.3, 5.1, 6.3], "RPBE": [-0.1, 1.05, 3.3, 5.0, 6.3], "bonds_at_the_saddle": "C–H 1.39 Å", "log10_prefactor": 14.3}, {"step": "MoCp(CO)2* + H* → MoHCp(CO)2*", "rev-vdW-DF2": [0.35, 0.41, 8.5, 9.3, 9.9], "r²SCAN+rVV10": [0.42, 0.51, 7.5, 8.4, 9.1], "optB88-vdW": [0.37, 0.43, 8.3, 9.2, 9.7], "RPBE": [0.36, 0.36, 8.5, 9.3, 9.9], "bonds_at_the_saddle": "Mo–H 2.29 Å", "log10_prefactor": 12.9}, {"step": "MoHCp(CO)2* → MoHCp(CO)* + CO*", "rev-vdW-DF2": [0.32, 0.45, 8.3, 9.2, 9.7], "r²SCAN+rVV10": [0.26, 0.45, 8.3, 9.2, 9.8], "optB88-vdW": [0.24, 0.41, 8.7, 9.5, 10.0], "RPBE": [0.06, 0.41, 8.8, 9.5, 10.1], "bonds_at_the_saddle": "Mo–C 2.60 Å", "log10_prefactor": 13.1}, {"step": "MoHCp(CO)* → MoH(Cp)* + CO*", "note": "Its top isn't a converged saddle, but is held where a learned potential's was. In DFT further bonds parted beyond its top.", "rev-vdW-DF2": [0.61, 0.95, 3.4, 5.2, 6.4], "r²SCAN+rVV10": [0.66, 0.96, 3.2, 5.0, 6.3], "optB88-vdW": [0.7, 0.91, 3.9, 5.6, 6.7], "RPBE": [1.02, 1.02, 3.6, 5.4, 6.6], "log10_prefactor": 13.5}, {"step": "MoH(Cp)* → Mo(Cp)* + H*", "rev-vdW-DF2": [0.06, 0.33, 9.8, 10.4, 10.8], "r²SCAN+rVV10": [0.04, 0.34, 9.7, 10.3, 10.7], "optB88-vdW": [0.07, 0.36, 9.4, 10.1, 10.5], "RPBE": [0.06, 0.35, 9.6, 10.2, 10.6], "bonds_at_the_saddle": "Mo–H 2.90 Å", "log10_prefactor": 13.3}, {"step": "Mo(Cp)* → Mo* + (Cp)*", "rev-vdW-DF2": [-0.03, 0.15, 11.0, 11.3, 11.5], "r²SCAN+rVV10": [-0.05, 0.18, 10.7, 11.1, 11.3], "optB88-vdW": [-0.07, 0.11, 11.4, 11.7, 11.9], "RPBE": [-0.12, 0.11, 11.4, 11.6, 11.8], "bonds_at_the_saddle": "Mo–C 3.27 Å", "log10_prefactor": 12.6}, {"step": "(Cp)* + H* → CpH*", "rev-vdW-DF2": [0.68, 0.93, 3.5, 5.2, 6.4], "r²SCAN+rVV10": [0.73, 0.98, 2.9, 4.7, 6.0], "optB88-vdW": [0.66, 0.98, 3.0, 4.7, 6.0], "RPBE": [0.63, 0.95, 3.3, 5.0, 6.2], "bonds_at_the_saddle": "C–H 1.48 Å", "log10_prefactor": 13.3}, {"step": "CpH* → CpH(g)", "rev-vdW-DF2": [2.52, 2.52, -8.9, -4.2, -0.9], "r²SCAN+rVV10": [2.81, 2.81, -12.0, -6.7, -3.1], "optB88-vdW": [2.36, 2.36, -7.2, -2.8, 0.3], "RPBE": [1.12, 1.12, 6.1, 8.1, 9.6], "log10_prefactor": 18.0}, {"step": "CHC* + H* → C2H2*", "times": "3/8", "rev-vdW-DF2": [0.03, 1.1, 2.0, 4.1, 5.5], "r²SCAN+rVV10": [0.08, 1.2, 1.0, 3.2, 4.8], "optB88-vdW": [0.01, 1.11, 1.9, 4.0, 5.4], "RPBE": [-0.01, 1.1, 2.0, 4.1, 5.5], "bonds_at_the_saddle": "C–H 1.69 Å", "log10_prefactor": 13.8}, {"step": "C2H2* + CHC* → CHCHCCH*", "times": "3/8", "rev-vdW-DF2": [0.95, 1.36, -1.6, 1.0, 2.7], "r²SCAN+rVV10": [1.09, 1.49, -2.9, -0.2, 1.8], "optB88-vdW": [0.95, 1.41, -2.1, 0.6, 2.4], "RPBE": [0.97, 1.42, -2.3, 0.4, 2.3], "bonds_at_the_saddle": "C–C 1.85 Å", "log10_prefactor": 12.9}, {"step": "CHCHCCH* + H* → CH2CHCCH*", "times": "3/8", "rev-vdW-DF2": [0.33, 0.84, 4.4, 6.0, 7.1], "r²SCAN+rVV10": [0.38, 0.91, 3.6, 5.3, 6.5], "optB88-vdW": [0.33, 0.87, 4.1, 5.7, 6.8], "RPBE": [0.28, 0.83, 4.5, 6.0, 7.1], "bonds_at_the_saddle": "C–H 1.61 Å", "log10_prefactor": 13.3}, {"step": "CH2CHCCH* → CH2CHCCH(g)", "times": "3/8", "rev-vdW-DF2": [4.9, 4.9, -33.1, -23.9, -17.5], "r²SCAN+rVV10": [5.35, 5.35, -37.8, -27.9, -20.9], "optB88-vdW": [4.64, 4.64, -30.2, -21.5, -15.5], "RPBE": [3.61, 3.61, -19.2, -12.5, -7.8], "log10_prefactor": 19.2}, {"step": "CO* → C* + O*", "times": "3/2", "rev-vdW-DF2": [-1.73, 0.83, 3.9, 5.4, 6.4], "r²SCAN+rVV10": [-1.88, 0.9, 3.1, 4.7, 5.8], "optB88-vdW": [-1.71, 0.82, 4.0, 5.4, 6.4], "RPBE": [-1.4, 1.03, 1.8, 3.6, 4.9], "bonds_at_the_saddle": "C–O 1.88 Å", "log10_prefactor": 12.7}, {"step": "CO* + O* → CO2*", "times": "3/2", "rev-vdW-DF2": [1.47, 1.74, -5.9, -2.7, -0.4], "r²SCAN+rVV10": [1.56, 1.86, -7.2, -3.8, -1.3], "optB88-vdW": [1.51, 1.76, -6.1, -2.8, -0.5], "RPBE": [1.58, 1.77, -6.2, -2.9, -0.6], "bonds_at_the_saddle": "C–O 1.66 Å", "log10_prefactor": 12.6}, {"step": "CO2* → CO2(g)", "times": "3/2", "rev-vdW-DF2": [1.55, 1.55, 0.1, 3.0, 5.0], "r²SCAN+rVV10": [1.77, 1.77, -2.2, 1.0, 3.3], "optB88-vdW": [1.54, 1.54, 0.2, 3.1, 5.1], "RPBE": [0.58, 0.58, 10.5, 11.6, 12.3], "log10_prefactor": 16.7}, {"step": "2 C* → C2*", "times": "3/4", "rev-vdW-DF2": [-0.13, 1.65, -4.3, -1.3, 0.9], "r²SCAN+rVV10": [-0.1, 1.72, -5.0, -1.9, 0.4], "optB88-vdW": [-0.21, 1.57, -3.5, -0.6, 1.4], "RPBE": [-0.35, 1.39, -1.5, 1.1, 2.8], "bonds_at_the_saddle": "C–C 2.06 Å", "log10_prefactor": 13.2}, {"step": "Mo* → Mo(s)", "reaction_energy_eV": {"rev-vdW-DF2": -1.12, "r²SCAN+rVV10": -1.18, "optB88-vdW": -1.03, "RPBE": -0.99}}]}, {"dose": "chd", "sum": "3/4 chd(g) + 3 C2* → 3/4 C6H6(g) + 3/2 CCHCC*", "steps": [{"step": "chd(g) → chd*", "times": "3/4", "rev-vdW-DF2": [-2.67, 0.0, 5.0, 4.9, 4.9], "r²SCAN+rVV10": [-3.04, 0.0, 5.0, 4.9, 4.9], "optB88-vdW": [-2.45, 0.0, 5.0, 4.9, 4.9], "RPBE": [-1.0, 0.0, 5.0, 4.9, 4.9]}, {"step": "chd* → cyclo[CH2CHCHCHCHCH]* + H*", "times": "3/4", "rev-vdW-DF2": [-0.6, 0.24, 11.7, 12.0, 12.2], "r²SCAN+rVV10": [-0.64, 0.27, 11.3, 11.7, 11.9], "optB88-vdW": [-0.58, 0.27, 11.3, 11.7, 11.9], "RPBE": [-0.53, 0.29, 11.2, 11.5, 11.8], "bonds_at_the_saddle": "C–H 1.52 Å", "log10_prefactor": 14.1}, {"step": "cyclo[CH2CHCHCHCHCH]* → C6H6* + H*", "times": "3/4", "rev-vdW-DF2": [-0.84, 0.1, 12.9, 13.0, 13.0], "r²SCAN+rVV10": [-0.87, 0.12, 12.7, 12.8, 12.9], "optB88-vdW": [-0.87, 0.12, 12.7, 12.8, 12.9], "RPBE": [-0.83, 0.11, 12.8, 12.9, 12.9], "bonds_at_the_saddle": "C–H 1.43 Å", "log10_prefactor": 13.8}, {"step": "C6H6* → C6H6(g)", "times": "3/4", "rev-vdW-DF2": [2.52, 2.52, -10.3, -5.6, -2.4], "r²SCAN+rVV10": [2.8, 2.8, -13.3, -8.1, -4.5], "optB88-vdW": [2.33, 2.33, -8.3, -4.0, -1.0], "RPBE": [0.94, 0.94, 6.4, 8.2, 9.4], "log10_prefactor": 16.5}, {"step": "C2* + H* → CHC*", "times": "3/2", "rev-vdW-DF2": [0.15, 1.15, 1.3, 3.4, 4.9], "r²SCAN+rVV10": [0.21, 1.24, 0.4, 2.6, 4.2], "optB88-vdW": [0.14, 1.19, 0.9, 3.0, 4.6], "RPBE": [0.1, 1.15, 1.3, 3.4, 4.9], "bonds_at_the_saddle": "C–H 1.39 Å", "log10_prefactor": 13.5}, {"step": "CHC* + C2* → CCHCC*", "times": "3/2", "rev-vdW-DF2": [1.02, 1.32, -1.0, 1.4, 3.1], "r²SCAN+rVV10": [1.19, 1.42, -2.1, 0.5, 2.4], "optB88-vdW": [1.03, 1.37, -1.5, 1.0, 2.8], "RPBE": [1.01, 1.38, -1.7, 0.9, 2.7], "bonds_at_the_saddle": "C–C 1.83 Å", "log10_prefactor": 13.0}]}]}, "competing_reactions": {"fastest_steps_of_each_reactant_and_ligand": {"MoHCp(CO)3*": [{"step": "MoHCp(CO)3* → MoCp(CO)3* + H*", "rev-vdW-DF2": [-1.09, 0.01, 13.0, 13.1, 13.1], "r²SCAN+rVV10": [-1.2, 0.01, 13.0, 13.1, 13.1], "optB88-vdW": [-1.07, 0.01, 13.0, 13.1, 13.1], "RPBE": [-1.14, 0.01, 13.0, 13.1, 13.1], "bonds_at_the_saddle": "Mo–H 2.08 Å", "log10_prefactor": 13.1}, {"step": "MoHCp(CO)3* → MoHCp(CO)2* + CO*", "rev-vdW-DF2": [-0.61, 0.03, 12.3, 12.3, 12.4], "r²SCAN+rVV10": [-0.73, 0.01, 12.5, 12.5, 12.5], "optB88-vdW": [-0.61, 0.02, 12.4, 12.5, 12.5], "RPBE": [-0.77, 0.01, 12.5, 12.5, 12.5], "bonds_at_the_saddle": "Mo–C 2.45 Å", "log10_prefactor": 12.6}, {"step": "MoHCp(CO)3* → MoH(cyclo[CCHCHCHCH])(CO)3* + H*", "rev-vdW-DF2": [-0.04, 1.72, -2.4, 0.5, 2.5], "r²SCAN+rVV10": [-0.1, 1.82, -3.5, -0.4, 1.8], "optB88-vdW": [0.06, 1.82, -3.4, -0.3, 1.8], "RPBE": [0.2, 2.03, -5.7, -2.2, 0.2], "bonds_at_the_saddle": "C–H 1.54 Å", "log10_prefactor": 15.6}, {"step": "MoHCp(CO)3* → MoHCp(CO)3(g)", "rev-vdW-DF2": [5.47, 5.47, -38.0, -27.7, -20.6], "r²SCAN+rVV10": [5.98, 5.98, -43.4, -32.2, -24.4], "optB88-vdW": [5.23, 5.23, -35.4, -25.6, -18.8], "RPBE": [2.89, 2.89, -10.5, -5.0, -1.2], "log10_prefactor": 20.4}], "chd*": [{"step": "chd* → cyclo[CH2CHCHCHCHCH]* + H*", "values": "as above"}, {"step": "chd* → chd(g)", "rev-vdW-DF2": [2.67, 2.67, -10.8, -5.8, -2.3], "r²SCAN+rVV10": [3.04, 3.04, -14.8, -9.1, -5.1], "optB88-vdW": [2.45, 2.45, -8.4, -3.8, -0.6], "RPBE": [1.0, 1.0, 7.0, 8.9, 10.2], "log10_prefactor": 17.7}], "(Cp)*": [{"step": "(Cp)* → CHCHCHCHCH*", "rev-vdW-DF2": [-0.53, 0.63, 6.7, 7.8, 8.6], "r²SCAN+rVV10": [-0.61, 0.65, 6.6, 7.7, 8.5], "optB88-vdW": [-0.52, 0.66, 6.4, 7.6, 8.4], "RPBE": [-0.46, 0.69, 6.2, 7.4, 8.2], "bonds_at_the_saddle": "C–C 2.00 Å", "log10_prefactor": 13.4}, {"step": "(Cp)* → cyclo[CCHCHCHCH]* + H*", "rev-vdW-DF2": [-0.31, 0.75, 6.2, 7.3, 8.2], "r²SCAN+rVV10": [-0.41, 0.75, 6.2, 7.4, 8.2], "optB88-vdW": [-0.29, 0.8, 5.7, 6.9, 7.8], "RPBE": [-0.27, 0.78, 5.9, 7.1, 8.0], "bonds_at_the_saddle": "C–H 1.51 Å", "log10_prefactor": 14.0}], "CO*": [{"step": "CO* → C* + O*", "values": "as above"}, {"step": "CO* → CO(g)", "rev-vdW-DF2": [1.97, 1.97, -4.7, -1.1, 1.4], "r²SCAN+rVV10": [2.17, 2.17, -6.7, -2.8, -0.1], "optB88-vdW": [1.91, 1.91, -4.0, -0.5, 1.8], "RPBE": [1.45, 1.45, 0.9, 3.5, 5.3], "log10_prefactor": 16.2}]}, "the_precursor_alone": {"about": "One dose and purge of the precursor on the clean face at 400 °C, in rev-vdW-DF2's simulation.", "gases_given_off_less_taken_up_per_nm2": {"CO(g)": 8.3, "H2(g)": 7.2, "MoHCp(CO)3(g)": -3.1, "CpH(g)": 0.72, "C2H2(g)": 0.03}, "left_on_each_nm2": {"C2*": 6.2, "O*": 1.1, "C*": 0.82}, "one_of_its_routes": "MoHCp(CO)3(g) → Mo(s) + CpH(g) + 3 CO(g)", "steps": [{"step": "MoHCp(CO)3(g) → MoHCp(CO)3*", "values": "as above"}, {"step": "MoHCp(CO)3* → MoCp(CO)3* + H*, with no saddle by assumption", "values": "as above"}, {"step": "MoCp(CO)3* → MoCp(CO)2* + CO*", "values": "as above"}, {"step": "MoCp(CO)2* + H* → MoHCp(CO)2*", "values": "as above"}, {"step": "MoHCp(CO)2* → MoHCp(CO)* + CO*", "values": "as above"}, {"step": "MoHCp(CO)* → MoH(Cp)* + CO*", "values": "as above"}, {"step": "MoH(Cp)* → Mo(Cp)* + H*", "values": "as above"}, {"step": "Mo(Cp)* → Mo* + (Cp)*", "values": "as above"}, {"step": "(Cp)* + H* → CpH*", "values": "as above"}, {"step": "CpH* → CpH(g)", "values": "as above"}, {"step": "CO* → CO(g)", "times": "3", "values": "as above"}, {"step": "Mo* → Mo(s)", "values": "as above"}]}, "by_thermodynamics": {"about": "Each reactant's most favourable overall reaction by itself or with the film, whatever its rate, among the calculated solids and this network's gases, by rev-vdW-DF2's free energy at 300 °C.", "MoHCp(CO)3": {"reaction": "33/2 Mo(s) + MoHCp(CO)3(g) → 8 Mo2C(s) + 3/2 MoO2(s) + 3 H2(g)", "electronic energy, and free energy at 200, 300 and 400 °C with each gas at 1 bar, in eV": {"rev-vdW-DF2": [-9.75, -10.88, -10.96, -11.05], "r²SCAN+rVV10": [-9.44, -10.58, -10.65, -10.75], "optB88-vdW": [-9.63, -10.77, -10.84, -10.93], "RPBE": [-5.79, -6.93, -7.0, -7.09]}, "agreement": "The functionals agree on the sign at 300 °C, where they differ by up to 3.96 eV, or 40% of its mean size."}, "chd": {"reaction": "12 Mo(s) + chd(g) → 6 Mo2C(s) + 4 H2(g)", "electronic energy, and free energy at 200, 300 and 400 °C with each gas at 1 bar, in eV": {"rev-vdW-DF2": [-3.73, -6.25, -6.57, -6.91], "r²SCAN+rVV10": [-3.1, -5.63, -5.95, -6.29], "optB88-vdW": [-3.42, -5.94, -6.26, -6.61], "RPBE": [-1.94, -4.47, -4.79, -5.13]}, "agreement": "The functionals agree on the sign at 300 °C, where they differ by up to 1.78 eV, or 30% of its mean size."}}, "decomposition_in_the_gas": {"method": "Single points in Gaussian bases in our DFT code, on PBE0-D3(BJ) structures, for the single steps that a search with the learned potential OrbMol-v2 found likeliest. Saddles have transition-state theory's rates, and bonds that break without one a ceiling, from rejoining at every collision. The rates are for 10 Pa of the vapour in 100 Pa of N2, and are forward ones alone, so less is lost where the products rejoin. Surfaces, chains and routes of several steps aren't counted, and can be far faster. Against 5 measured rates of silanes' and aluminium alkyls' eliminations at high pressure, the rates were off by a mean factor of 18.1 in ωB97M-V, 19.8 in PBE0-D3(BJ) and 86.0 in r²SCAN-D4. As free-energy barriers, in ωB97M-V, 8 differences between them of over 0.2 eV (0.68 on average) were 29% off, and 100% had the right sign. So ωB97M-V missed our pass mark (tenfold, with differences under 50% off and 85% right in sign). No transition metal's rate was checked, nor the slowing at low pressure. These rates aren't in the simulation.", "MoHCp(CO)3": {"fastest_at_400_°C": "MoHCp(CO)3 → MoHCp(CO)2 + CO", "log10 of a ceiling on the calculated channels' forward rate per second at 200, 300 and 400 °C": {"ωB97M-V": [-4.3, -0.5, 2.2], "PBE0-D3(BJ)": [-7.6, -3.2, -0.1], "r²SCAN-D4": [-8.1, -3.6, -0.4], "ωB97M(2)": [-6.0, -1.8, 1.1], "CCSD(T)": [-5.2, -1.2, 1.6]}}, "chd": {"fastest_at_400_°C": "chd → cyclo[CH2CHCHCHCHCH] + H", "doubts": ["A molecule with a ring or a multiple bond often falls apart fastest by a shift of hydrogen, a retro-ene step or its ring's opening, which the total lacks."], "log10 of a ceiling on the calculated channels' forward rate per second at 200, 300 and 400 °C": {"ωB97M-V": [-17.9, -11.9, -7.6], "PBE0-D3(BJ)": [-15.8, -10.2, -6.2], "r²SCAN-D4": [-14.8, -9.3, -5.4], "ωB97M(2)": [-18.4, -12.3, -7.9], "CCSD(T)": [-18.5, -12.3, -8.0]}}}}, "simulated_growth": {"about": "Simulated every 25 °C. Growth is the metal's atoms a nm² in the last cycle, and counts from 0.15. It's unlimited, as in chemical vapour deposition, if it's over 30 or if a dose of the precursor by itself still deposits over a quarter as much after 200 to 1,900 s of it, on the shared steps, which lack any traps or routes that this cycle's add. That deposit may then still be changing, by tenfold or more. What one reactant deposits otherwise is named at about that share, and etching is a net loss of the metal. Such rates assume an endless supply of gas. Self-limited growth needn't be saturated, since the cycle may clear the residues that stop a reactant by itself. A window is where growth is self-limited, the metal's share of the deposit is within 9 at.% of the film's, the precursor doesn't go on depositing with its residues, and no foreign solid is named. One is named only if it's favoured at the end of every dose (in unlimited growth, of the precursor's), among the elements and the incomplete set of compounds, nearly all binary, that were calculated. The face also has to hold over one atom a nm² of each of its foreign elements, even if only in whole ligands, so a solid may be favoured within a window too. Of several, the one that gains most for each of its atoms is named, though another may be more stable. All four functionals put every checked deposition from a halide, a carbonyl or RuO4 too far uphill, by about half of its enthalpy's mean size, so a lack of growth, or etching, may be false even where they agree.", "doubt": "The precursor's carbon has no sink in the model's main runs, so any that stays shuts the face, and limits the growth by assumption. A lack of deposition by the precursor alone, or a window's upper end, is therefore no sign that it's stable. In the other limit, if its carbon can also become graphite with no barrier, which may be too easy, the precursor alone first goes on depositing at 250 °C in rev-vdW-DF2. Only bare C atoms and chains become graphite, so any other fragments can jam the face, and delay that by over 100 K.", "rev-vdW-DF2": {"outcomes": {"50 to 650 °C": "no growth of Mo, with solid C favoured"}, "°C": [100, 150, 200, 250, 300, 350, 400], "Mo in a cycle": [0, 0, 0, 0, 0, 0, 0], "Mo from the precursor alone, with no sink for its carbon": [0, 0, 0.027, 0, 0, 0, 0], "Mo from the precursor alone, if its residues can form solids, and its carbon graphite, with no barrier": [0, 0, 0.021, 0.62, 7.1, 100, 1000], "C left in broken ligands by its first dose": [0, 0.014, 0.25, 3.3, 14, 14, 13], "at_400_°C_where_the_cycles_give_no_growth": {"left_on_each_nm2": {"C2*": 6.7, "C*": 0.86}, "most_limiting_step": "The face is still slowly filling with C, of which the doses remove less than they bring."}}, "r²SCAN+rVV10": {"outcomes": {"50 to 650 °C": "no growth of Mo, with solid C favoured"}, "°C": [100, 150, 200, 250, 300, 350, 400], "Mo in a cycle": [0, 0, 0.014, 0, 0, 0, 0], "Mo from the precursor alone, with no sink for its carbon": [0, 0, 0.0055, 0.027, 0, 0, 0], "Mo from the precursor alone, if its residues can form solids, and its carbon graphite, with no barrier": [0, 0, 0.0053, 0.14, 2.5, 32, 400], "C left in broken ligands by its first dose": [0, 0, 0.047, 0.86, 11, 14, 13], "at_400_°C_where_the_cycles_give_no_growth": {"left_on_each_nm2": {"C2*": 6.5, "O*": 0.92, "C*": 0.38}, "most_limiting_step": "The face is still slowly filling with C, of which the doses remove less than they bring."}}, "optB88-vdW": {"outcomes": {"50 to 650 °C": "no growth of Mo, with solid C favoured"}, "°C": [100, 150, 200, 250, 300, 350, 400], "Mo in a cycle": [0, 0.0083, 0, 0, 0, 0, 0], "Mo from the precursor alone, with no sink for its carbon": [0, 0, 0.0061, 0, 0, 0, 0], "Mo from the precursor alone, if its residues can form solids, and its carbon graphite, with no barrier": [0, 0, 0.14, 3.4, 30, 79, 420], "C left in broken ligands by its first dose": [0, 0.023, 0.58, 13, 14, 14, 13], "at_400_°C_where_the_cycles_give_no_growth": {"left_on_each_nm2": {"C2*": 6.6, "C*": 1.0}, "most_limiting_step": "The face is still slowly filling with C, of which the doses remove less than they bring."}}, "RPBE": {"outcomes": {"50 °C": "no growth of Mo, with solid Mo2C favoured", "75 to 225 °C": "no growth of Mo, with solid C favoured", "250 °C": "no growth of Mo, with solid C favoured; the precursor by itself deposits more if its residues can form Mo2C", "275 to 300 °C": "no growth of Mo, with solid C favoured; the precursor by itself deposits more if its residues can form MoC", "325 to 650 °C": "no growth of Mo, with solid C favoured"}, "°C": [100, 150, 200, 250, 300, 350, 400], "Mo in a cycle": [0.0075, 0.011, 0, 0, 0, 0, 0], "Mo from the precursor alone, with no sink for its carbon": [0, 0.011, 0.01, 0, 0, 0, 0], "the same if its residues can form solids": [0, 0.018, 0.018, 0.36, 1.2, 0, 0.0056], "Mo from the precursor alone, if its residues can form solids, and its carbon graphite, with no barrier": [0, 0.35, 10, 170, 1000, 7200, 26000], "still_changing_in_the_last_cycle": "125 and 175 °C", "earlier_cycles_that_did_grow_where_the_last_doesn't,_if_ten_or_more": {"150 °C": 11}, "C left in broken ligands by its first dose": [0, 0.94, 12, 14, 14, 14, 14], "at_400_°C_where_the_cycles_give_no_growth": {"left_on_each_nm2": {"C2*": 6.8, "C*": 0.56}, "most_limiting_step": "The face is still slowly filling with C, of which the doses remove less than they bring."}}, "rev-vdW-DF2, if every adsorbate crowds every other": {"50 to 650 °C": "no growth of Mo, with solid C favoured"}}, "one_simulated_cycle": {"about": "Cycle 100 of rev-vdW-DF2's simulation at 400 °C, on each nm². Only the largest amounts are given.", "doses": [{"dose": "MoHCp(CO)3", "gases_given_off_less_taken_up": {}, "left_after_its_purge": {"C2*": 6.7, "C*": 0.86}}, {"dose": "chd", "gases_given_off_less_taken_up": {}, "left_after_its_purge": {"C2*": 6.7, "C*": 0.86}}]}, "simulated_window_up_to_400_°C": {"rev-vdW-DF2": "none", "r²SCAN+rVV10": "none", "optB88-vdW": "none", "RPBE": "none", "agreement": "No functional has one.", "rev-vdW-DF2, if every adsorbate crowds every other": "none"}}